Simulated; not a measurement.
{"formula": "Rb2KBiBr6", "space_group": "P2_1/c", "property": "Bader charges", "method": {"name": "r²SCAN+rVV10, with Bader's analysis of the density", "program": "our DFT code", "known_error": "In our tests on over 100 crystals, our DFT code's and VASP's mean charges of an element differed by 0.01 e in the median, and by about 0.3 e at most, in perchlorates, where our DFT code's match a calculation with all the electrons."}, "notes": ["A Bader charge is not an oxidation state: in a salt it's usually smaller, and in an alloy it also counts how the atoms share the space.", "Our own script averages the atoms' charges, and gives any maximum of the density on a bond between two like atoms of a non-metal or metalloid to those atoms.", "The values leave out spin–orbit coupling.", "The remaining notes are on the crystal's structure and ground state.", "Without spin–orbit coupling, the gap in r²SCAN+rVV10 of a compound of Pb, Bi or Po can be far wider than the real one, as it is in PbTe and Bi₂Te₃.", "With spin–orbit coupling a gap in r²SCAN+rVV10 is usually too narrow, so it needn't be nearer the real one than the gap without."], "values": {"mean_charges_e": {"Rb": 0.86, "K": 0.84, "Bi": 1.55, "Br": -0.68}, "mean_basin_volumes_Å3": {"Rb": 29.5, "K": 21.2, "Bi": 21.7, "Br": 44.3}}, "structure": {"cell": {"a": 7.668, "b": 8.534, "c": 13.586, "beta": 123.29}, "sites": [["Rb", "4e", 0.2119, 0.093, 0.751], ["K", "2a", 0, 0, 0], ["Bi", "2d", 0.5, 0, 0.5], ["Br", "4e", 0.1368, 0.1719, 0.4469], ["Br", "4e", 0.2785, 0.7079, 0.4402], ["Br", "4e", 0.383, 0.0364, 0.2624]], "relaxed_in": "r²SCAN+rVV10", "starting_structure": "a calculated one from the Alexandria database"}, "ground_state": {"method": "r²SCAN+rVV10", "program": "our DFT code", "energy_above_hull_meV_per_atom": 13, "magnetic_order": "none"}, "run_times": {"this_property": ["Our DFT code, r²SCAN+rVV10 single point with Bader charges (20 atoms, 60 k-points): 29 s on 16 vCPUs (Intel Xeon)."]}}